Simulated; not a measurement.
{"formula": "CsSr2UO5", "space_group": "Immm", "property": "refractive index and optical absorption", "method": {"name": "r²SCAN+U by independent particles, moved to HSE06's gap, without excitons, local fields, phonons or spin–orbit coupling", "program": "dft", "known_error": "We have no test on magnets, and in our tests on 54 other crystals with direct gaps over 1.2 eV, it missed the refractive index measured below the gap by 3% on average."}, "notes": ["In a magnet one shift for all transitions is crude, and those within an ion's own shell, which colour many such crystals, are missing. With uranium, spin–orbit coupling could lower the edge by anything from almost nothing to about 1.2 eV, and no value from this spectrum is corrected for that. If p, d or f levels of uranium form a band edge, spin–orbit coupling mixes them, which can brighten a weak or forbidden transition, though not one that parity forbids, and can shrink the spread between polarisations. r²SCAN+U misplaces the f levels of uranium, so the transitions from or to them are unreliable.", "Spin–orbit coupling, which is left out, splits a partly filled f shell, and may change the gap and this spectrum markedly.", "The onsets share the error of HSE06's gap. We have no test on such magnets, and in our tests on four magnetic dioxides of actinides HSE06 missed the measured gap by 0.3 eV on average.", "The remaining notes are on the crystal's structure and ground state.", "The ground state's moments on uranium are the spins alone, without the orbital moments that spin–orbit coupling brings. The real moments on uranium, and their order, may be quite different, or they may vanish.", "In our tests on UO₂, CeO₂ and CeF₃, the gap in r²SCAN+U was about 1 to 3 eV too narrow (against the measured gaps in Chen and Kaltsoyannis, J. Phys. Chem. C 126, 11426, 2022; Lukens et al., Chemical Science, 2023; and Itoh et al., Journal of Luminescence, 2009).", "With spin–orbit coupling a gap in r²SCAN+U is usually too narrow, so it needn't be nearer the real one than the gap without.", "r²SCAN+U can choose the wrong magnetic order, or give one to a crystal that really has none."], "caution": "Some of these results are doubtful; see the notes after them.", "values": {"refractive_index_at_long_wavelengths": 1.88, "electronic_permittivity": 3.53, "refractive_index_at_589_nm": 1.91, "refractive_index_at_589_nm_by_polarisation": {"along a": 1.88, "along b": 1.9, "along c": 1.96}, "birefringence_at_long_wavelengths": 0.075, "birefringence_at_589_nm": 0.081, "abbe_number": 37, "onset_of_direct_absorption_at_1_per_μm_eV": 5.21, "onset_above_band_gap_eV": 1.47, "onset_of_direct_absorption_at_10_per_μm_eV": 5.57, "direct_absorption_at_589_nm_per_μm": 0, "efficiency_of_an_ideal_solar_cell_0.5_μm_thick_by_direct_absorption_percent": 0.0}, "structure": {"cell": {"a": 4.397, "b": 6.485, "c": 11.672}, "sites": [["Cs", "2a", 0, 0, 0], ["Sr", "4j", 0.5, 0, 0.2755], ["U", "2c", 0.5, 0.5, 0], ["O", "2d", 0.5, 0, 0.5], ["O", "8l", 0, 0.2163, 0.3616]], "relaxed_in": "r²SCAN+U (U = 1 eV on uranium)", "starting_structure": "a calculated one from the Alexandria database"}, "ground_state": {"method": "r²SCAN+U", "program": "dft", "energy_above_hull_meV_per_atom": 0, "magnetic_order": "antiferromagnetic"}, "notes_on_the_results": {"notes": ["Every transition is moved up by 1.23 eV, which makes the least direct gap 3.75 eV, as in HSE06. That is also its band gap, to within 0.02 eV.", "The transition across r²SCAN+U's least direct gap is forbidden or nearly so: its Kane energy 2|p|²/m is under 0.01 eV. No transition at that point up to 3.0 eV higher has a mean Kane energy of 1 eV.", "Direct absorption that is under 1 per μm, but can still matter in a thick piece, begins at the least direct gap of 3.75 eV.", "Some polarisation reaches 1 per μm at 4.29 eV, but from 4.34 to 4.83 eV none does, and only at 5.30 eV do they all. By axis, it is first reached at 5.29 eV along a, 5.18 eV along b and 4.29 eV along c. In between, the strongest absorption falls back to 0.45 per μm, at 4.95 eV.", "Up to 11 eV, the mean ε₂, smoothed by 0.1 eV, has peaks of 4.8 at 8.3 eV and 4.7 at 9.0 eV.", "A weaker band lies below the main absorption, and the onset at 1 per μm may be either's."]}, "run_times": {"this_property": ["HSE06 single point with band energies, 2 runs (18 atoms, 30 k-points, bands at 5 k-points, spin-polarised): 7.5 to 12 min each on 16 vCPUs (Intel Xeon).", "PBEsol+U single point, 2 runs (18 atoms, 12 k-points, spin-polarised): 11 to 16 s each on 4 vCPUs (Intel Xeon).", "PBEsol+U search for the lowest filling of the orbitals (18 atoms, 12 k-points, spin-polarised, light settings): 9 s on 4 vCPUs (Intel Xeon).", "r²SCAN+U single point with independent-particle optics, 2 runs (18 atoms, 144 k-points, spin-polarised): 73 s (1 k-point for the optics, 76 empty bands) and 24 min (110 empty bands, k·p interpolation between the k-points) on 16 vCPUs (Intel Xeon).", "Together these used 12 vCPU-hours."]}}